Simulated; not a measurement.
{"formula": "Rb2SrMgBi2", "space_group": "Pmc2_1", "property": "electric field gradients and quadrupole couplings", "method": {"name": "r²SCAN+rVV10", "program": "dft", "known_error": "In our tests on 74 crystals, 83 quadrupole couplings of various elements lay typically 10% from the measured ones, and within 25% four times in five, though small ones can be far off."}, "notes": ["The gradients are for atoms at rest. Vzz is the tensor's principal value of largest size. A coupling is the size of eQVzz/h, for the isotope's tabulated quadrupole moment Q (Stone, IAEA, INDC(NDS)-0833, 2021, and for Bi arXiv:2503.19488). A site's number counts its element's sites in the structure's order. The gradients are calculated with harder PAW data than usual, which can change the gradients at elements other than Bi by about a tenth.", "Spin–orbit coupling is left out, which can move the gradients at and beside Bi. In our tests it moved some heavy elements' by next to nothing, and Bi's in Bi₂Se₃ by over half.", "The remaining notes are on the crystal's structure and ground state.", "The ground state's two gaps alone don't show whether spin–orbit coupling has inverted the bands.", "Without spin–orbit coupling, the gap in r²SCAN+rVV10 of a compound of Pb, Bi or Po can be far wider than the real one, as it is in PbTe and Bi₂Te₃.", "With spin–orbit coupling a gap in r²SCAN+rVV10 is usually too narrow, unless the bands are inverted, so it needn't be nearer the real one than the gap without."], "caution": "Some of these results are doubtful; see the notes after them.", "structure": {"cell": {"a": 5.146, "b": 10.293, "c": 8.354}, "sites": [["Rb", "2a", 0, 0.1589, 0], ["Rb", "2b", 0.5, 0.0753, 0.3033], ["Sr", "2a", 0, 0.4582, 0.3268], ["Mg", "2b", 0.5, 0.3305, 0.671], ["Bi", "2a", 0, 0.1982, 0.5787], ["Bi", "2b", 0.5, 0.3953, 0.0395]], "relaxed_in": "r²SCAN+rVV10", "starting_structure": "a calculated one from the Alexandria database"}, "values": {"sites": {"Rb1": {"Vzz_1e21_V_per_m2": -4.3, "asymmetry": 0.67, "isotope": "87Rb", "quadrupole_coupling_size_MHz": 13.9, "highest_NQR_line_MHz": 7.43}, "Rb2": {"Vzz_1e21_V_per_m2": 4.65, "asymmetry": 0.57, "isotope": "87Rb", "quadrupole_coupling_size_MHz": 15.0, "highest_NQR_line_MHz": 7.9}, "Sr": {"Vzz_1e21_V_per_m2": 2.12, "asymmetry": 0.13, "isotope": "87Sr", "quadrupole_coupling_size_MHz": 15.7, "highest_NQR_line_MHz": 2.61}, "Mg": {"Vzz_1e21_V_per_m2": -0.67, "asymmetry": 0.85, "isotope": "25Mg", "quadrupole_coupling_size_MHz": 3.22, "highest_NQR_line_MHz": 0.872}, "Bi1": {"Vzz_1e21_V_per_m2": -23.6, "asymmetry": 0.71, "Vzz_axis": "at 88° to its shortest bond (to Mg)", "isotope": "209Bi", "quadrupole_coupling_size_MHz": 241, "highest_NQR_line_MHz": 38.4}, "Bi2": {"Vzz_1e21_V_per_m2": 26.1, "asymmetry": 0.95, "Vzz_axis": "at 31° to its shortest bond (to Mg)", "isotope": "209Bi", "quadrupole_coupling_size_MHz": 266, "highest_NQR_line_MHz": 41.0}}}, "ground_state": {"method": "r²SCAN+rVV10", "program": "dft", "energy_above_hull_meV_per_atom": 18, "magnetic_order": "none"}, "notes_on_the_results": {"notes": ["By Löwdin's projections, Bi1's p orbital along the axis of Vzz holds 1.60 electrons, and the two across it 1.52 each on average; Bi2's p orbital along the axis of Vzz holds 1.45 electrons, and the two across it 1.49 each on average. These counts move charge from anions to cations, so they compare only between sites with like neighbours, and to about 0.03 electron. In our tests an imbalance of under 0.2 electron followed the gradient poorly.", "Where the asymmetry is near 1, Vzz's sign and axis say little."]}, "run_times": {"this_property": ["r²SCAN+rVV10 single point with electric field gradients (12 atoms, 96 k-points, 800 eV cutoff): 3.7 min on 4 vCPUs (Intel Xeon).", "r²SCAN+rVV10 single point (12 atoms, 96 k-points): 80 s on 4 vCPUs (Intel Xeon).", "Together these used 20 vCPU-minutes."]}}